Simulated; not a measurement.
{"formula": "Zr2PtAl3", "space_group": "P6_3/mmc", "property": "relaxed structure and formation energy", "method": {"name": "r²SCAN", "program": "dft", "known_error": "On alloys and other crystals with few anions or none in our tests, it missed measured formation enthalpies by 0.05 eV per atom and volumes by 1.5% on average. Its competing phases and elements may have used any of our builds. Put on one zero, their energies agreed within 0.13 meV per atom in nine of ten, but about one magnetic run in fifty ended in another state."}, "notes": ["A learned potential took the relaxation's first steps, and DFT finished it. No distortion of lower symmetry was looked for, except any that an order of spins or orbitals brings, so the crystal may be unstable against one.", "The values with spin–orbit coupling rest on a further run, with no atom moved and the spins started along c. All the others leave it out.", "The hull is built from a list of measured and predicted phases of these elements, in the same method. Most of those were relaxed by a learned potential and then loosely by DFT, which in a few left the potential's cell as it was.", "In our tests the cohesive energies of 22 transition metals missed by 0.4 eV per atom on average, and a compound carries its elements' errors in proportion.", "The states at the Fermi level are averaged over about 0.1 eV.", "The formation energy is relative to ω-Zr (lower in r²SCAN than its usual form), fcc Pt and fcc Al.", "Our list of phases has no other structure of this formula, so none was compared."], "caution": "Some of these results are doubtful; see the notes after them.", "values": {"formation_energy_eV_per_atom": -0.893, "energy_above_hull_meV_per_atom": 0, "cohesive_energy_eV_per_atom": 5.53, "band_gap_eV": 0.0, "states_at_fermi_level_per_eV_per_atom": 0.56, "unenhanced_sommerfeld_coefficient_mJ_per_K2_per_mol_of_atoms": 1.32, "density_g_per_cm3": 7.38, "volume_Å3_per_atom": 17.19, "magnetic_order": "antiferromagnetic", "kind_of_order_is_decided_in_this_method": true, "net_moment_μB_per_formula_unit": 0.0, "formation_energy_with_spin_orbit_eV_per_atom": -0.891, "band_gap_with_spin_orbit_eV": 0.0, "states_at_fermi_level_with_spin_orbit_per_eV_per_atom": 0.56, "dimensions_of_bonding": 3, "is_polar": false, "nearest_neighbours_Å": {"Pt–Al": 2.61, "Zr–Zr": 3.06}, "neighbours": {"Zr": "4 Zr (1 at 3.06 and 3 at 3.28 Å), 9 Al at 3.07 Å and 3 Pt at 3.13 Å", "Pt": "6 Al at 2.61 Å and 6 Zr at 3.13 Å [icosahedron]", "Al": "2 Pt at 2.61 Å, 4 Al (2 at 2.63 and 2 at 2.70 Å) and 6 Zr at 3.07 Å [icosahedron]"}, "lowest_mixture_of_other_formulas": [{"formula": "ZrAl2", "space_group": "P6_3/mmc", "share_of_atoms": 0.5, "formation_energy_eV_per_atom": -0.607, "structure_is_from": "the Materials Project"}, {"formula": "ZrPtAl", "space_group": "P-62c", "share_of_atoms": 0.5, "formation_energy_eV_per_atom": -1.139, "structure_is_from": "the Materials Project"}], "energy_above_that_mixture_meV_per_atom": -20}, "structure": {"cell": {"a": 5.327, "c": 8.396}, "sites": [["Zr", "4f", "1/3", "2/3", 0.0676], ["Pt", "2a", 0, 0, 0], ["Al", "6h", 0.831, 0.662, 0.25]], "relaxed_in": "r²SCAN", "before_relaxation": {"source": "a calculated one from the Alexandria database", "space_group": "P6_3/mmc", "cell": {"a": 5.361, "c": 8.37}, "sites": [["Zr", "4f", "1/3", "2/3", 0.0694], ["Pt", "2a", 0, 0, 0], ["Al", "6h", 0.8303, 0.6606, 0.25]]}}, "notes_on_the_results": {"notes": ["The relaxed crystal is itself among the listed phases, one from Alexandria.", "DFT often gives a metal weak moments that the real one lacks, so this one's may not be real.", "In its magnetic order, a distortion shifts atoms by up to 0.01 Å, which is averaged out in the structure that is given."]}, "run_times": {"relaxation_and_ground_state": ["The learned potential PET-MAD, first guess at the structure, which DFT may not use (12 atoms): 14 s on 4 vCPUs (AMD EPYC).", "r²SCAN single point, 7 runs (12 atoms): from 8 s (75 k-points, spin-polarised) to 24 s (245 k-points, spin-polarised, light settings) on 4 vCPUs (AMD EPYC), summing to 1.8 min.", "r²SCAN single point, 6 runs (spin-polarised): from 14 s (12 atoms, 486 k-points) to 56 s (24 atoms, 300 k-points) on 16 vCPUs (AMD EPYC), summing to 2.5 min.", "r²SCAN relaxation, 2 runs (spin-polarised): 15 s (12 atoms, 245 k-points, 5 steps) and 59 s (24 atoms, 90 k-points, 4 steps) on 16 vCPUs (AMD EPYC).", "r²SCAN single point, 2 runs (12 atoms, 245 k-points, spin-polarised, light settings): 50 to 66 s each on 4 vCPUs (AMD EPYC).", "r²SCAN single point, 3 runs (24 atoms, spin-polarised, light settings): from 41 s to 49 s (both of those: 120 k-points) on 16 vCPUs (AMD EPYC), summing to 2.3 min.", "r²SCAN single point with band energies (24 atoms, 300 k-points, bands at 135 k-points, spin-polarised): 94 s on 16 vCPUs (AMD EPYC).", "r²SCAN single point with density of states (24 atoms, 54 k-points, 432-point k-mesh for the density of states, spin-polarised): 27 s on 16 vCPUs (AMD EPYC).", "r²SCAN+SOC single point with density of states (24 atoms, 54 k-points, 432-point k-mesh for the density of states): 2.0 min on 16 vCPUs (AMD EPYC).", "Together these used 2.9 vCPU-hours."]}}